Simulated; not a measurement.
{"formula": "LaGaV2O8", "space_group": "P-3m1", "property": "band gap", "method": {"name": "HSE06, without phonons or spin–orbit coupling, but for the values that name the coupling", "program": "dft"}, "structure": {"cell": {"a": 5.452, "c": 6.572}, "sites": [["La", "1a", 0, 0, 0], ["Ga", "1b", 0, 0, 0.5], ["V", "2d", "1/3", "2/3", 0.2375], ["O", "2d", "1/3", "2/3", 0.9859], ["O", "6i", 0.1583, 0.8417, 0.3096]], "relaxed_in": "r²SCAN", "starting_structure": "a calculated one from the Alexandria database"}, "values": {"band_gap_eV": 4.88, "gap_type": "indirect", "valence_top_at": "Γ", "conduction_bottom_at": "M", "least_direct_gap_eV": 5.1, "least_direct_gap_at": "Γ", "band_gap_with_spin_orbit_eV": 4.88}, "ground_state": {"method": "r²SCAN", "program": "dft", "energy_above_hull_meV_per_atom": 52, "band_gap_eV": 3.69, "magnetic_order": "none"}, "notes_on_the_results": {"notes": ["Spin–orbit coupling doesn't change the gap in r²SCAN on this structure, and so is taken not to change HSE06's."], "on_the_method": {"known_error": "In our tests on 35 oxides of early transition metals to which it gave over 4 eV, HSE06's gap was always wider than the measured one, mostly an edge of absorption, by 1.0 eV on average."}}, "run_times": {"this_property": ["HSE06 single point with band energies (12 atoms, 36 k-points, bands at 3 k-points): 16 s on 16 vCPUs (AMD EPYC).", "r²SCAN+SOC single point with band energies (12 atoms, 72 k-points, with a search for the band edges over many further k-points): 9 s on 16 vCPUs (AMD EPYC).", "Together these used 6.7 vCPU-minutes.", "Of these, the runs added for a study of the band edges with spin–orbit coupling (methods run: r²SCAN+SOC) used 2.4 vCPU-minutes.", "A calculation may also rest on runs that weren't added for it."]}}